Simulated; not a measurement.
{"formula": "Au12Zn6Ge", "space_group": "R-3", "property": "Mössbauer parameters", "of": {"nucleus": "197Au"}, "method": {"name": "r²SCAN", "program": "dft", "known_error": "Those of linear gold(I) were 11 to 38% too small, and those of square-planar gold(III) up to 1.9 mm/s off, most of all where the measured one is near zero."}, "notes": ["Spin–orbit coupling is left out, which can move the gradients at and beside Au. In our tests it moved some heavy elements' by next to nothing, and Bi's in Bi₂Se₃ by over half.", "Where the asymmetry is near 1, the signs and Vzz's axis say little."], "structure": {"cell": {"a": 12.422, "c": 7.049}, "sites": [["Au", "18f", 0.0049, 0.1401, 0.3399], ["Au", "18f", 0.0609, 0.506, 0.6737], ["Zn", "18f", 0.0267, 0.7486, 0.3272], ["Ge", "3a", 0, 0, 0]], "relaxed_in": "r²SCAN", "starting_structure": "a calculated one from the Alexandria database"}, "values": {"sites": {"Au1": {"isomer_shift_mm_per_s": null, "quadrupole_splitting_mm_per_s": 1.21, "Vzz_1e21_V_per_m2": 10.2, "asymmetry": 0.89, "Vzz_axis": "at 59° to its shortest bond (to Zn)"}, "Au2": {"isomer_shift_mm_per_s": null, "quadrupole_splitting_mm_per_s": -1.09, "Vzz_1e21_V_per_m2": -9.06, "asymmetry": 0.91, "Vzz_axis": "towards a neighbouring Au"}}}, "ground_state": {"method": "r²SCAN", "program": "dft", "energy_above_hull_meV_per_atom": 61, "magnetic_order": "none"}, "notes_on_the_results": {"notes": ["The parameters are for atoms at rest. Velocities are for the γ ray of 77.3 keV. The splitting has the sign of eQVzz, for the ground level's tabulated quadrupole moment Q of +547 mb (Stone, IAEA, INDC(NDS)-0833, 2021). A site's number counts its element's sites in the structure's order.", "At Au1 the isomer shift comes out as +0.83 mm/s.", "At Au2 the isomer shift comes out as +1.02 mm/s.", "By Löwdin's projections in the DFT code, Au1's d orbitals hold 9.76 electrons, and dxy + dx²−y² − (dxz + dyz)/2 − dz² is 0.00, with z along the axis of Vzz; Au2's d orbitals hold 9.76 electrons, and dxy + dx²−y² − (dxz + dyz)/2 − dz² is +0.01, with z along the axis of Vzz. These counts move charge from anions to cations, so they compare only between sites with like neighbours, and to about 0.03 electron. A positive imbalance makes Vzz more positive, but uneven p orbitals, which aren't counted, often outweigh it.", "The isomer shift is against a source in Pt, from the density at the nucleus by a straight line that is fitted to the measured shifts of 12 sites. It misses those by nearly a fifth of their range, so the shift isn't given as a value."]}, "run_times": {"this_property": ["r²SCAN single point with electric field gradients (19 atoms, 625 k-points): 39 s on 16 vCPUs (Intel Xeon).", "r²SCAN single point with electric field gradients on a coarser k-mesh as a check (19 atoms, 7×7×7 k-mesh): 2.9 min on 4 vCPUs (Intel Xeon).", "r²SCAN single point (19 atoms, 7×7×7 k-mesh): 50 s on 16 vCPUs (Intel Xeon).", "Together these used 35 vCPU-minutes."]}}